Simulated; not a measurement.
{"formula": "La6RhSn2", "space_group": "P-62m", "property": "Bader charges", "method": {"name": "r²SCAN, with Bader's analysis of the density", "program": "our DFT code", "known_error": "In our tests on over 100 crystals, our DFT code's and VASP's mean charges of an element differed by 0.01 e in the median, and by about 0.3 e at most, in perchlorates, where our DFT code's match a calculation with all the electrons."}, "notes": ["Sites are numbered by element in the order of the structure's list, and are given only where an element's atoms differ by 0.05 e or more.", "A Bader charge is not an oxidation state: in a salt it's usually smaller, and in an alloy it also counts how the atoms share the space.", "Our own script averages the atoms' charges, and gives any maximum of the density on a bond between two like atoms of a non-metal or metalloid to those atoms.", "The values leave out spin–orbit coupling.", "The remaining notes are on the crystal's structure and ground state.", "r²SCAN can give a metal moments that are too large, or that the real one lacks, and can choose the wrong order."], "caution": "Some of these results are doubtful; see the notes after them.", "values": {"mean_charges_e": null}, "structure": {"cell": {"a": 8.691, "c": 4.377}, "sites": [["La", "3f", 0.4122, 0, 0], ["La", "3g", 0.7632, 0, 0.5], ["Rh", "1a", 0, 0, 0], ["Sn", "2d", "1/3", "2/3", 0.5]], "relaxed_in": "r²SCAN", "starting_structure": "a calculated one from the Alexandria database"}, "ground_state": {"method": "r²SCAN", "program": "our DFT code", "energy_above_hull_meV_per_atom": 47, "magnetic_order": "antiferromagnetic"}, "notes_on_the_results": {"notes": ["A run for this analysis departs from the ground state's: a moment differs by 0.51 μB. So one of the two isn't converged, or they are in different states. For that reason its figures, which follow, don't count as the crystal's values.", "Bader charges, in e, as each element's mean: La +0.97, Rh −2.10 and Sn −1.87.", "Where an element's atoms differ, their charges by site are: La1 +1.08 and La2 +0.87.", "The atoms' regions have mean volumes, in Å³, of: La 28.4, Rh 33.0 and Sn 41.6.", "The remaining notes are on the crystal's structure and ground state.", "In its magnetic order, a distortion shifts atoms by up to 0.04 Å, which is averaged out in the structure that is given."]}, "run_times": {"this_property": ["Our DFT code, r²SCAN single point with Bader charges (18 atoms, 198 k-points, spin-polarised): 24 min on 32 vCPUs (AMD EPYC)."]}}